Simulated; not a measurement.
{"series": "Capture at the levels of P_Al in α-Al₂O₃", "what_changes": "the charge", "about": "These values are gathered from the members' own records, and the series may have further members that aren't given here. A pair of members is compared in the methods that have both. The methods disagree on it if two put it in opposite orders, each by more than any stated margin, and it's otherwise too close to tell if one is within that margin. Signs are counted likewise. A percentage is null where the mean size is within the margin. Agreement between methods doesn't show that they're right.", "quantities": [{"quantity": "the level above the valence band, in eV", "methods_and_checks": ["DFT, in supercells of 120 to 224 sites, with the screened hybrid HSE06, r²SCAN with 1/ε∞ of exact exchange (DD-r²SCAN), the middle-range hybrid HISS and plain r²SCAN. Each has its own band edges and its own curves, along the line between the two charges' minima. A small v is a vacancy. HSE06's levels passed their lab check, missing 55 measured ones, mostly in Si, Ge and GaN, by 0.13 eV on average (10% of the gap), while HISS's and r²SCAN's failed it. HSE06's differences within a host missed by 0.14 eV, nearly their own mean size, its only three in oxides were about 0.4 eV too shallow, and no gate oxide or silicon nitride was checked."], "members": [{"member": "(+2/+1)", "note": "+1 is never the stable charge.", "HSE06": 5.14, "DD-r²SCAN": 6.1, "HISS": 5.82, "r²SCAN": 4.14}, {"member": "(+1/0)", "note": "+1 is never the stable charge.", "HSE06": 4.38, "DD-r²SCAN": 5.55, "HISS": 5.06, "r²SCAN": 3.68}, {"member": "(0/-1)", "note": "Its own record has further notes.", "HSE06": 6.11, "DD-r²SCAN": 7.1, "HISS": 6.78, "r²SCAN": 5.19}, {"member": "(-1/-2)", "HSE06": 6.15, "DD-r²SCAN": 7.32, "HISS": 6.85, "r²SCAN": 5.45}, {"member": "(-2/-3)", "note": "-3 is never the stable charge. Its own record has further notes.", "HSE06": 7.25, "DD-r²SCAN": 8.18, "HISS": 7.84, "r²SCAN": 6.45}, {"member": "(-3/-4)", "note": "-3 is never the stable charge. Its own record has further notes.", "HSE06": 7.09, "DD-r²SCAN": 8.21, "HISS": 7.76, "r²SCAN": 6.39}], "agreement": {"margin": 0.03, "all methods": {"on_each_member's_sign": {"agree": 6, "disagree": 0}, "on_each_pair's_order": {"agree": 14, "disagree": 0}}, "DD-r²SCAN against HSE06": {"on_each_member's_sign": {"agree": 6, "disagree": 0}, "on_each_pair's_order": {"agree": 14, "disagree": 0}, "mean_difference": 1.06, "mean_absolute_difference_as_percent_of_the_mean_size": 17.6, "mean_absolute_difference_in_changes_between_members_as_percent_of_their_mean_size": 9.7}, "HISS against HSE06": {"on_each_member's_sign": {"agree": 6, "disagree": 0}, "on_each_pair's_order": {"agree": 15, "disagree": 0}, "mean_difference": 0.665, "mean_absolute_difference_as_percent_of_the_mean_size": 11.0, "mean_absolute_difference_in_changes_between_members_as_percent_of_their_mean_size": 2.9}, "r²SCAN against HSE06": {"on_each_member's_sign": {"agree": 6, "disagree": 0}, "on_each_pair's_order": {"agree": 15, "disagree": 0}, "mean_difference": -0.803, "mean_absolute_difference_as_percent_of_the_mean_size": 13.3, "mean_absolute_difference_in_changes_between_members_as_percent_of_their_mean_size": 11.2}}}, {"quantity": "the mean of the two charges' relaxation energies, in eV", "methods_and_checks": ["DFT, in supercells of 120 to 224 sites, with the screened hybrid HSE06, r²SCAN with 1/ε∞ of exact exchange (DD-r²SCAN), the middle-range hybrid HISS and plain r²SCAN. Each has its own band edges and its own curves, along the line between the two charges' minima. A small v is a vacancy. These missed their lab check: 20 in HSE06, mostly in GaN, were too large by 0.17 eV on average (53% of their mean), as an offset and not a factor, though changes within a host were good to 28%."], "members": [{"member": "(+2/+1)", "note": "+1 is never the stable charge. HSE06's, HISS's and r²SCAN's rest on an extended curve.", "HSE06": 2.83, "DD-r²SCAN": 3.15, "HISS": 3.27, "r²SCAN": 2.67}, {"member": "(+1/0)", "note": "+1 is never the stable charge.", "HSE06": 1.77, "DD-r²SCAN": 1.9, "HISS": 1.9, "r²SCAN": 1.72}, {"member": "(0/-1)", "note": "Its own record has further notes. HSE06's, DD-r²SCAN's, HISS's and r²SCAN's rest on an extended curve.", "HSE06": 3.1, "DD-r²SCAN": 3.41, "HISS": 3.48, "r²SCAN": 2.84}, {"member": "(-1/-2)", "HSE06": 1.76, "DD-r²SCAN": 1.97, "r²SCAN": 1.74}, {"member": "(-2/-3)", "note": "-3 is never the stable charge. Its own record has further notes. HSE06's and r²SCAN's rest on an extended curve.", "HSE06": 2.28, "DD-r²SCAN": 2.41, "HISS": 2.42, "r²SCAN": 2.2}, {"member": "(-3/-4)", "note": "-3 is never the stable charge. Its own record has further notes.", "HSE06": 1.87, "DD-r²SCAN": 2.01, "HISS": 2.02, "r²SCAN": 1.84}]}, {"quantity": "the classical barrier to capturing an electron, in eV, where the level is in the gap and the curves give one under 2.5", "methods_and_checks": ["DFT, in supercells of 120 to 224 sites, with the screened hybrid HSE06, r²SCAN with 1/ε∞ of exact exchange (DD-r²SCAN), the middle-range hybrid HISS and plain r²SCAN. Each has its own band edges and its own curves, along the line between the two charges' minima. A small v is a vacancy. These missed their lab check: half of 16 in HSE06 were 0.12 to 2.3 eV where the measured activation energy is under 0.09, so a high one doesn't show that the real capture is slow."], "members": [{"member": "(+2/+1)", "note": "+1 is never the stable charge. HSE06's, DD-r²SCAN's, HISS's and r²SCAN's rest on an extended curve.", "HSE06": 0.0, "DD-r²SCAN": 0.04, "HISS": 0.01, "r²SCAN": 0.01}, {"member": "(+1/0)", "note": "+1 is never the stable charge. DD-r²SCAN's rests on an extended curve."}, {"member": "(0/-1)", "note": "Its own record has further notes. HSE06's, DD-r²SCAN's, HISS's and r²SCAN's rest on an extended curve."}, {"member": "(-1/-2)", "HSE06": 0.02, "r²SCAN": 0.0}, {"member": "(-2/-3)", "note": "-3 is never the stable charge. Its own record has further notes. DD-r²SCAN's and HISS's rest on an extended curve.", "DD-r²SCAN": 0.04}, {"member": "(-3/-4)", "note": "-3 is never the stable charge. Its own record has further notes.", "DD-r²SCAN": 0.0, "HISS": 0.03}]}, {"quantity": "the classical barrier to capturing a hole, in eV, where the level is in the gap and the curves give one under 2.5", "methods_and_checks": ["DFT, in supercells of 120 to 224 sites, with the screened hybrid HSE06, r²SCAN with 1/ε∞ of exact exchange (DD-r²SCAN), the middle-range hybrid HISS and plain r²SCAN. Each has its own band edges and its own curves, along the line between the two charges' minima. A small v is a vacancy. These missed their lab check: half of 16 in HSE06 were 0.12 to 2.3 eV where the measured activation energy is under 0.09, so a high one doesn't show that the real capture is slow."], "members": [{"member": "(+2/+1)", "note": "+1 is never the stable charge."}, {"member": "(+1/0)", "note": "+1 is never the stable charge."}, {"member": "(0/-1)", "note": "Its own record has further notes. HSE06's is not found, as the level stops moving."}, {"member": "(-1/-2)", "note": "HSE06's is over 2.5."}, {"member": "(-2/-3)", "note": "-3 is never the stable charge. Its own record has further notes. HSE06's is over 2.5."}, {"member": "(-3/-4)", "note": "-3 is never the stable charge. Its own record has further notes. HSE06's is over 2.5."}]}]}